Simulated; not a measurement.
{"stack_from_the_bottom_up": "Rh(111) | 2 atomic planes of Mo(110) | Rh(111)", "subject": "The electrical resistance and the adhesion of a thin crystalline layer between two conductors, as at the floor of a via in a chip's wiring.", "series": ["Conductors on both sides of 2 atomic planes of Mo(110) (what changes is the conductor, and with it the match of the lattices)", "Films of Mo(110) between two crystals of Rh(111) (what changes is the film's thickness)"], "method": {"structure": "Plane-wave PAW r²SCAN in our DFT code, at 0 K, with a smooth cutoff centred on 450 eV and no spin–orbit coupling. The slab has 70 atoms and 37 Å², with vacuum beyond it and a dipole correction. Its crystals share one plane lattice, at which each bulk was relaxed along the normal. Each lead's outer planes keep that bulk's spacing, and the upper ones move as one block. The rest was relaxed with 22 k-points in the plane and 0.2 eV of Gaussian smearing, without spin.", "search": "The learned potentials PET-MAD-XS and PET-MAD proposed forms, in 360 relaxations and short anneals. Those varied each crystal's translation and twin, and the number of each lead's atoms at its face (by whole formula units), which come from or go to its bulk. 2 of 2 independent searches ended within 0.01 J/m² of PET-MAD's lowest. r²SCAN relaxed 5 forms, and the lowest that kept both leads' crystals whole is given. The faces, their terminations and orientation, and the repeat were chosen, and not searched. The interfaces were kept sharp, so mixing and reaction weren't tried.", "resistance": "Landauer transmission at zero bias between two semi-infinite perfect crystals, from plane-wave PAW DFT in our DFT code, in r²SCAN, PBEsol and LAK (the meta-GGA of Lebeda, Aschebrock and Kümmel), all on one structure. The junction's potential comes from a slab of 130 atoms, with about 15 Å or more of each crystal, k-points that span 38 Å or more, a Gaussian smearing of 0.1 eV and no search for lower electronic states. Each crystal's potential comes from a bulk run of its own. The plane waves fade out smoothly around 450 eV in r²SCAN, 360 eV in PBEsol and 570 eV in LAK. The conductance per area, G, is averaged over the electrons' energies at 300 K, with the atoms at rest, and is summed over 128 inequivalent k-points in r²SCAN, on a fixed mesh of 18×14. With G₁ and G₂ the perfect crystals' ballistic conductances, the specific resistance is 1/G − (1/G₁ + 1/G₂)/2, a formula that takes the arriving electrons' directions to be randomised. 1 fΩ m² is 10⁻¹⁵ Ω m².", "adhesion": "The work of adhesion parts two materials. A bare lead is left with a perfect, pure face, for which any atoms come from or go to its bulk, and a film stays on its other side. The stack has the same layers from both ends, so only its upper side was parted. Each half keeps the stack's plane lattice, and was shaken and relaxed by r²SCAN, with no search for reconstructions. The energies are single points with 46 k-points and 0.15 eV of smearing, extrapolated to none, each with a search for lower electronic states, which tries other magnetic orders in r²SCAN only. PBEsol and RPBE use r²SCAN's structures, scaled evenly to their own mean volume of the two leads."}, "checks_and_errors": {"resistance": "This method missed its lab check. On sharp joins of 27 pairs of elemental metals, the main method differed from the resistances measured in cold, mostly sputtered multilayers by a factor of 1.8 on average, with 16 too high, and several off by over threefold. A magnet counted by a quarter of the sum of its two spins' resistances. Without the 4 pairs that mix most in those samples the mean factor was 1.6. Where two pairs' measurements differ by over 75%, it ordered them rightly 83% of the time. Through a layer of h-BN it was many orders of magnitude under the one measurement, whose transferred sheet may not have been in clean contact. We found no usable measurement for a conducting liner, a residue or a compound's join. As a second code, SIESTA with TBtrans repeated 88 of our smaller junctions in PBEsol, on the same structures and by the same formula. Of those, 53 had a liner or residue, and 81 were drawn at random. It gave no result on 2 more. It hadn't finished 2 more. Our DFT code's whole resistance differed from SIESTA's by a median 1.9%, and by at most 17%.", "adhesion": "Works of adhesion missed our lab check, on 12 similar pairs, nearly all with Cu. Clean cells at 0 K differed from the measurements, most of which were made hot, by 99% of their size on average (10 too high).", "our_tests_of_these_stacks": "In 12 stacks, longer leads with refined k-points moved the resistance by under 4%, but by 9% through graphene. In eight, denser k-points moved the work by under 1%. Relaxing 4 Å more of each lead moved the work by up to 3%, and the resistance by up to 4% in six joins and by 5, 9 and 21% through three crystalline films. In 11 such stacks drawn at random, a search of twice the effort from another seed found a form over 0.01 J/m² lower once, by 0.08 J/m². The match matters more: Mo(001) | TiN(001) | Mo(001) had about three times the resistance and twice the adhesion with Mo[100] along TiN[110], atom for atom, as with their cube axes aligned, at 8:9 cells.", "limits": "The film has no vacancies or grain boundaries, and its atoms are at rest, so it lacks a real film's own resistivity, and its resistance needn't rise with its thickness. A real liner is often amorphous, off its formula or oxidised. A small repeat has no widely spaced misfit dislocations, and fixes the crystals' orientation and strain."}, "layers_in_r²SCAN": {"lower Rh": {"crystal": "fcc", "surface_cells": 6, "principal_strains_in_the_plane_percent": [-0.8, -1.4], "strain_along_the_normal_percent": 0.6}, "Mo": {"crystal": "bcc", "surface_cells": 5, "principal_strains_in_the_plane_percent": [3.0, 1.6], "height_from_its_lowest_atom_to_its_highest_A": 2.21, "mean_and_largest_distance_of_an_atom_from_its_crystal's_site_A": [0.07, 0.12], "least_angle_between_its_closest_rows_and_those_of_the_crystal_below_deg": 19}, "upper Rh": {"crystal": "fcc", "surface_cells": 6, "principal_strains_in_the_plane_percent": [-0.8, -1.4], "strain_along_the_normal_percent": 0.6, "least_angle_between_its_closest_rows_and_those_of_the_crystal_below_deg": 19, "orientation": "the lower lead's, turned by 180° about the normal"}, "atoms_added_to_the_lower_and_the_upper_lead's_perfect_face": [0, 0]}, "resistance": {"by_method": {"r²SCAN": {"specific_resistance_fOhm_m2": 1.09, "conductance_per_fOhm_m2": 0.6528, "perfect_crystal's_ballistic_conductance_per_fOhm_m2": 2.24, "percent_of_channels_reflected": 70.9, "change_in_the_resistance_on_every_other_k_point_percent": -1.3}, "PBEsol": {"specific_resistance_fOhm_m2": 1.04, "conductance_per_fOhm_m2": 0.6713, "perfect_crystal's_ballistic_conductance_per_fOhm_m2": 2.22, "percent_of_channels_reflected": 69.8, "change_in_the_resistance_on_every_other_k_point_percent": -1.3}, "LAK": {"specific_resistance_fOhm_m2": 1.14, "conductance_per_fOhm_m2": 0.6336, "perfect_crystal's_ballistic_conductance_per_fOhm_m2": 2.26, "percent_of_channels_reflected": 72.0, "change_in_the_resistance_on_every_other_k_point_percent": -0.7}}, "range_across_methods_as_percent_of_their_mean": 8.8, "what_it_adds_to_a_via_of_10_by_10_nm_in_r²SCAN_ohm": 10.9}, "adhesion": {"Mo | upper Rh": {"work_of_adhesion_J_m2": {"r²SCAN": 4.73, "PBEsol": 5.0, "RPBE": 3.96}, "work_functions_of_the_parted_faces_in_r²SCAN_eV": {"lower half": 4.39, "upper half": 5.17}}}, "other_low_forms": [{"upper_lead's_orientation": "turned by 180° about the normal from the given form's", "r²SCAN_energy_over_the_given_form_J_m2": 0.002, "r²SCAN_specific_resistance_fOhm_m2": 1.07}], "with_copper_for_comparison": {"Cu(111) | 2 atomic planes of Mo(110) | Cu(111)": {"specific_resistance_fOhm_m2": {"r²SCAN": 0.507, "PBEsol": 0.509, "LAK": 0.518}, "work_of_adhesion_J_m2": {"r²SCAN": 3.48, "PBEsol": 3.72, "RPBE": 2.69}}}, "bonds_and_charges_in_r²SCAN": {"lower Rh | Mo": {"spacing_of_the_two_first_layers_A": 2.25, "their_ranges_of_heights_A": [0.23, 0.06], "pairs_of_the_two_materials": {"Rh-Mo": {"shortest_A": 2.41, "within_3.44_A": {"per_nm2": 49.0, "mean_A": 2.88}}}, "atoms_at_the_interface": {"lower Rh": {"Rh": {"atoms": 6, "mean_bader_charge_e": -0.25, "mean_hirshfeld_moment_muB": -0.01}}, "Mo": {"Mo": {"atoms": 5, "mean_bader_charge_e": 0.3, "mean_hirshfeld_moment_muB": 0.0}}}}, "Mo | upper Rh": {"spacing_of_the_two_first_layers_A": 2.25, "their_ranges_of_heights_A": [0.08, 0.23], "pairs_of_the_two_materials": {"Mo-Rh": {"shortest_A": 2.41, "within_3.44_A": {"per_nm2": 49.0, "mean_A": 2.87}}}, "atoms_at_the_interface": {"Mo": {"Mo": {"atoms": 5, "mean_bader_charge_e": 0.3, "mean_hirshfeld_moment_muB": 0.0}}, "upper Rh": {"Rh": {"atoms": 6, "mean_bader_charge_e": -0.25, "mean_hirshfeld_moment_muB": -0.01}}}}, "the leads' deeper relaxed planes": {"lower Rh": {"Rh": {"atoms": 12, "mean_bader_charge_e": 0.0, "mean_hirshfeld_moment_muB": -0.05}}, "upper Rh": {"Rh": {"atoms": 12, "mean_bader_charge_e": 0.0, "mean_hirshfeld_moment_muB": -0.06}}}, "net_bader_charge_e_per_nm2": {"lower Rh": -4.1, "Mo": 8.3, "upper Rh": -4.1}}, "notes": ["r²SCAN found moments of up to 0.3 μB in the stack, 0.4 μB in the lower half and 0.4 μB in the upper half, counting the slab's far faces. The other methods' single points lost them, so those moments may be an artefact of r²SCAN."], "structure": {"about": "The relaxed slab. Its first 12 atoms and its next 12 are perfect crystal, which the lower and the upper lead continue.", "cell_A": [[5.3249, 0.0, 0.0], [1.3708, 6.894, 0.0], [0.0, 0.0, 38.0]], "atoms_A": [["Rh", 5.33, 3.057, 8.708], ["Rh", 4.012, 5.355, 8.708], ["Rh", 1.324, 0.759, 8.708], ["Rh", 2.668, 3.057, 8.708], ["Rh", 1.35, 5.355, 8.708], ["Rh", 3.986, 0.759, 8.708], ["Rh", 4.001, 3.821, 6.5], ["Rh", 2.683, 6.119, 6.5], ["Rh", 5.319, 1.523, 6.5], ["Rh", 1.338, 3.821, 6.5], ["Rh", 5.345, 6.119, 6.5], ["Rh", 2.656, 1.523, 6.5], ["Rh", 4.571, 5.251, 28.655], ["Rh", 5.889, 2.953, 28.655], ["Rh", 1.882, 0.655, 28.655], ["Rh", 1.908, 5.251, 28.655], ["Rh", 3.227, 2.953, 28.655], ["Rh", 4.545, 0.655, 28.655], ["Rh", 3.241, 6.015, 30.862], ["Rh", 4.559, 3.717, 30.862], ["Rh", 0.552, 1.419, 30.862], ["Rh", 5.904, 6.015, 30.862], ["Rh", 1.897, 3.717, 30.862], ["Rh", 3.215, 1.419, 30.862], ["Rh", 3.974, 0.778, 15.4], ["Rh", 2.702, 3.05, 15.494], ["Rh", 1.405, 5.323, 15.38], ["Rh", 1.263, 0.741, 15.265], ["Rh", 5.329, 3.05, 15.359], ["Rh", 4.068, 5.402, 15.268], ["Rh", 2.644, 1.536, 13.116], ["Rh", 1.351, 3.822, 13.097], ["Rh", 5.377, 6.122, 13.08], ["Rh", 5.301, 1.546, 13.089], ["Rh", 4.004, 3.832, 13.121], ["Rh", 2.698, 6.121, 13.093], ["Rh", 1.329, 2.295, 10.89], ["Rh", 5.339, 4.592, 10.887], ["Rh", 2.655, 0.0, 10.887], ["Rh", 3.989, 2.296, 10.893], ["Rh", 2.676, 4.592, 10.891], ["Rh", 5.317, -0.001, 10.886], ["Mo", 3.622, 4.929, 17.642], ["Mo", 1.227, 3.623, 17.609], ["Mo", 4.174, 2.26, 17.636], ["Mo", 1.883, 0.893, 17.586], ["Mo", 6.046, 6.372, 17.582], ["Mo", 5.143, 4.278, 19.78], ["Mo", 2.603, 2.937, 19.795], ["Mo", 0.328, 1.522, 19.739], ["Mo", 3.281, 0.147, 19.739], ["Mo", 2.243, 5.755, 19.71], ["Rh", 3.313, 2.963, 22.094], ["Rh", 4.533, 0.644, 21.998], ["Rh", 1.867, 5.212, 22.091], ["Rh", 0.604, 2.965, 21.971], ["Rh", 1.851, 0.661, 21.867], ["Rh", 4.545, 5.31, 21.987], ["Rh", 1.924, 3.71, 24.278], ["Rh", 3.216, 1.416, 24.247], ["Rh", 5.898, 6.026, 24.258], ["Rh", 4.586, 3.732, 24.281], ["Rh", 0.56, 1.431, 24.265], ["Rh", 3.224, 6.035, 24.25], ["Rh", 5.904, 4.489, 26.477], ["Rh", 1.893, 2.186, 26.472], ["Rh", 4.578, 6.784, 26.468], ["Rh", 3.241, 4.49, 26.476], ["Rh", 4.553, 2.189, 26.476], ["Rh", 1.915, 6.789, 26.47]]}, "run_times": ["r²SCAN relaxation of a bulk crystal, in our DFT code, 2 runs (1 atoms): 4 s each on 8 vCPUs (AMD EPYC).", "r²SCAN relaxation of the bulk crystals on their common plane lattice, in our DFT code (1 atoms): 291 s on 16 vCPUs (Intel Xeon).", "search for the stack's forms with the learned potentials PET-MAD-XS and PET-MAD, 2 runs (70 atoms): 368 to 388 s each on 16 vCPUs (AMD EPYC).", "r²SCAN relaxation of the stack, in our DFT code, 5 runs (69 to 70 atoms): 243 to 1,180 s each on 16 vCPUs (AMD EPYC, Intel Xeon).", "r²SCAN single point of a strained bulk crystal, in our DFT code (1 atoms): 103 s on 16 vCPUs (AMD EPYC 9755).", "r²SCAN single point, in our DFT code, 4 runs (30 to 70 atoms): 1,046 to 5,442 s each on 16 vCPUs (Intel Xeon).", "r²SCAN relaxation of one of the parted halves, in our DFT code, 2 runs (30 to 40 atoms): 43 to 89 s each on 16 vCPUs (AMD EPYC).", "PBEsol relaxation of a bulk crystal, in our DFT code (1 atoms): 9 s on 8 vCPUs (AMD EPYC).", "PBEsol single point, in our DFT code, 3 runs (30 to 70 atoms): 122 to 969 s each on 16 vCPUs (AMD EPYC, Intel Xeon).", "RPBE relaxation of a bulk crystal, in our DFT code (1 atoms): 6 s on 8 vCPUs (AMD EPYC).", "RPBE single point, in our DFT code, 3 runs (30 to 70 atoms): 159 to 577 s each on 16 vCPUs (Intel Xeon).", "r²SCAN transmission in our DFT code, 2 runs (130 atoms): 58 to 66 s each on one H100.", "PBEsol transmission in our DFT code (130 atoms): 91 s on one H100.", "LAK transmission in our DFT code (130 atoms): 85 s on one H100."]}